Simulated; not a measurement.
{"formula": "Mg2RuSn", "space_group": "P6_3/mmc", "property": "orbital make-up of the electronic states", "method": {"name": "r²SCAN, with Löwdin's projections of the states", "program": "our DFT code", "known_error": "In our tests on 61 crystals, our DFT code and VASP agreed within 0.05 eV on a centre and 1 point on a share nine times in ten, but another choice of orbitals often changes a share by 10 to 60% of itself, and typically moves a centre by 0.1 eV, or by 0.3 for an early metal's d and 0.7 for a metal's p."}, "notes": ["Our DFT code projects the states on free atoms' orbitals, made orthogonal by Löwdin's method, and our own script averages over energy, so counts and shares are approximate.", "A shell's centre is the mean energy of the middle 80% of its filled states, over all its element's atoms, and its marks are the means around their 10% and 90% points. Its count includes its share of the bonds, so a formally empty shell has one too.", "Energies are from the Fermi level, and states are counted down to −12 eV, or −17 for Sn 5s and Sn 5p. A shell may have gaps between its marks, so its centre is a mean and needn't be a level. Weight in a distant band can pull a mark far out, and the centre too.", "Densities of states are of both spins, and are converged to about 5%, except beside narrow peaks and in dips. Those at the Fermi level are averaged over about 0.1 eV, so beside a steep edge they take in its tail.", "The rest of the states lies in shells that aren't named, such as most elements' outer s, or in no orbital, as between the atoms. Most metals' empty p shells aren't projected on, so their neighbours' counts and shares take in part of that weight.", "These states are calculated without spin–orbit coupling, which would split Sn 5p."], "structure": {"cell": {"a": 4.543, "c": 8.645}, "sites": [["Mg", "4f", "1/3", "2/3", 0.5761], ["Ru", "2c", "1/3", "2/3", 0.25], ["Sn", "2b", 0, 0, 0.25]], "relaxed_in": "r²SCAN", "starting_structure": "a calculated one from the Alexandria database"}, "values": {"filled_shells": {"Ru 4d": {"electrons_per_atom": 8.0, "centre_eV": -1.73, "lower_mark_eV": -3.6, "upper_mark_eV": -0.6}, "Sn 5s": {"electrons_per_atom": 1.5, "centre_eV": -7.79, "lower_mark_eV": -8.9, "upper_mark_eV": -3.8}, "Sn 5p": {"electrons_per_atom": 3.3, "centre_eV": -3.06, "lower_mark_eV": -4.9, "upper_mark_eV": -0.6}}, "states_at_the_fermi_level_per_eV_per_atom": 0.53, "mean_states_per_eV_per_atom_in_ranges_from_the_fermi_level": {"−1.5 to 0 eV": 0.9, "−0.3 to 0 eV": 0.61, "0 to 0.3 eV": 0.56, "0 to 1.5 eV": 0.31}, "shares_at_the_fermi_level_percent": {"Ru 4d": 42, "Sn 5p": 29, "Sn 5s": 2, "the rest": 26}, "states_at_the_fermi_level_per_eV_per_atom_of_its_element": {"Ru 4d": 0.9, "Sn 5s": 0.048, "Sn 5p": 0.61}}, "ground_state": {"method": "r²SCAN", "program": "our DFT code", "energy_above_hull_meV_per_atom": 32, "magnetic_order": "none"}, "notes_on_the_results": {"notes": ["Within 1.5 eV of the Fermi level the density of states, per eV and atom and averaged over about 0.1 eV, is highest (1.90) at −1.35 eV. It stays above half of that from −1.68 to −1.12 eV, which reaches beyond those 1.5 eV. Within 1.5 eV of the Fermi level it is lowest (0.17) at +0.85 eV."]}, "run_times": {"this_property": ["Our DFT code, r²SCAN single point with density of states (8 atoms, 324 k-points, 2,312-point k-mesh for the density of states): 28 s on 4 vCPUs (AMD EPYC)."]}}